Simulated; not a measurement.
{"formula": "KZnF3", "space_group": "Pm-3m", "property": "the electronic and static permittivities, Born charges and optical vibrations at Γ", "method": {"name": "the dielectric response, starting from the crystal as relaxed in r²SCAN+D4", "program": "our DFT code", "run_in": "r²SCAN+D4", "as_run": ["Our DFT code calculated the response to a field by perturbation theory in r²SCAN, and the vibrations at Γ from displacements in r²SCAN+D4, for the relaxed crystal."], "by_quantity": ["birefringence: r²SCAN, of the electrons alone, at long wavelengths; in size", "electronic permittivity: r²SCAN", "refractive index: r²SCAN, of the electrons alone, at long wavelengths"], "in_general": "Perturbation theory gives the electronic permittivity and, except in most magnets, the Born charges. Where it can't take the ground state's functional, another stands in. Harmonic vibrations give the ions' part. Against measurements, r²SCAN's electronic permittivity was typically 5% off (HSE06's 2%), at worst 31% high or 66% low, and the top frequency 3%. Across 120 crystals, r²SCAN's static permittivity was typically 4% off below 20, and 21% above. Our DFT code gives the electrons' response and force constants. A repeat uses VASP. Our own scripts take slopes where runs give only forces or Berry phases, impose symmetry and sum rules, find the modes, and apply Gonze and Lee's formulas."}, "notes": ["Our DFT code calculated the response to a field by perturbation theory in r²SCAN, and the vibrations at Γ from displacements in r²SCAN+D4, for the relaxed crystal."], "structure": {"cell": {"a": 4.038}, "sites": [["K", "1a", 0, 0, 0], ["Zn", "1b", 0.5, 0.5, 0.5], ["F", "3c", 0, 0.5, 0.5]], "relaxed_in": "r²SCAN+D4", "starting_structure": "a measured one from the Crystallography Open Database"}, "values": {"electronic_permittivity": "2.27 (in r²SCAN)", "static_permittivity": 8.2, "refractive_index": "1.508 (in r²SCAN)", "birefringence": "0 (in r²SCAN)", "lowest_optical_vibration_at_Γ_in_cm⁻¹": 134, "highest_vibration_at_Γ_without_the_longitudinal_shift_in_cm⁻¹": 432, "highest_vibration_at_Γ_with_the_longitudinal_shift_in_cm⁻¹": 503}, "notes_on_the_results": {"notes": ["Electronic permittivity ε∞, with the ions held: 2.27. Well below the gap and above the vibrations, the mean gives a refractive index of 1.508.", "Born charges in e, as means over directions: K +1.19, Zn +2.30, F −1.16 (principal values −1.68, −0.90 and −0.90).", "Static permittivity, with the ions free and the cell held: 8.23. Of the 5.96 that the ions add to the mean, 3.42 comes from the vibration at 191 cm⁻¹ (kinetic energy 63% F and 37% Zn), 1.99 from that at 134 cm⁻¹ (76% K, 13% Zn and 11% F) and 0.55 from that at 432 cm⁻¹ (90% F). The polar vibrations' mean frequency, weighted by what each adds and taken over inverse squares, is 169 cm⁻¹.", "Optical vibrations at Γ, without the longitudinal shift, in cm⁻¹: 134* (×3), 159 (×3), 191* (×3), 432* (×3). Those marked * are infrared-active. The lowest one's kinetic energy is 76% K, 13% Zn and 11% F, and the highest one's 90% F. With the field that a long polar wave brings, the highest frequency in any direction is 503 cm⁻¹, and that vibration's kinetic energy is 80% F and 18% Zn."]}, "run_times": {"this_calculation": ["Our DFT code, r²SCAN+D4 finite-difference Γ-point phonons with their ground state (5 atoms, 128 k-points): 13 s on 4 vCPUs (AMD EPYC).", "Our DFT code, r²SCAN DFPT permittivity and Born charges with their ground state (5 atoms, 128 k-points): 11 s on 4 vCPUs (Intel Xeon).", "Together these used 96 vCPU-seconds."]}}